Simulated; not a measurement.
{"series": "Ions by the loss of SiMe3 from Se(SiMe3)X, in the gas", "what_changes": "the ligand X", "about": "These values are gathered from the members' own records, and the series may have further members that aren't given here. A pair of members is compared in the methods that have both. The methods disagree on it if two put it in opposite orders, each by more than any stated margin, and it's otherwise too close to tell if one is within that margin. Signs are counted likewise. A percentage is null where the mean size is within the margin. Agreement between methods doesn't show that they're right.", "quantities": [{"quantity": "the threshold at 0 K of dissociative attachment, with the electron on what is lost, in eV", "methods_and_checks": ["A threshold is the least energy that an electron has to bring for the parts at rest, with no barrier or resonance calculated, and a negative one means that the step gives out energy. Single points in PySCF, in a triple-zeta basis with diffuse functions (quadruple zeta for CCSD(T)), on ωB97X-D3(BJ) structures, with a shared spin–orbit shift and, unless the value is vertical, zero-point energy. A member may never have been made. Each ion has the lowest form that any start reached. Other isomers weren't searched for, and may lie lower. Thresholds of attachment aren't checked against measurements."], "members": [{"member": "e⁻ + SeH(SiMe3) → SeH + SiMe3⁻ (X = H)", "ωB97M-V": 2.63, "PBE0-D3(BJ)": 2.76, "r²SCAN-D4": 2.73, "B2GP-PLYP-D3(BJ)": 2.74, "CCSD(T)": 2.6}, {"member": "e⁻ + Se(SiMe3)2 → Se(SiMe3) + SiMe3⁻ (X = SiMe3, trimethylsilyl)", "ωB97M-V": 2.67, "PBE0-D3(BJ)": 2.78, "r²SCAN-D4": 2.72, "B2GP-PLYP-D3(BJ)": 2.8, "CCSD(T)": 2.67}, {"member": "e⁻ + Se(SiMe3)F → SeF + SiMe3⁻ (X = F)", "ωB97M-V": 2.47, "PBE0-D3(BJ)": 2.58, "r²SCAN-D4": 2.57, "B2GP-PLYP-D3(BJ)": 2.56, "CCSD(T)": 2.44}, {"member": "e⁻ + Se(SiMe3)Cl → SeCl + SiMe3⁻ (X = Cl)", "ωB97M-V": 2.49, "PBE0-D3(BJ)": 2.59, "r²SCAN-D4": 2.54, "B2GP-PLYP-D3(BJ)": 2.61, "CCSD(T)": 2.47}], "agreement": {"margin": 0.05, "all methods": {"on_each_member's_sign": {"agree": 4, "disagree": 0}, "on_each_pair's_order": {"agree": 4, "disagree": 0, "too_close_to_tell": 2}}, "PBE0-D3(BJ) against ωB97M-V": {"on_each_member's_sign": {"agree": 4, "disagree": 0}, "on_each_pair's_order": {"agree": 4, "disagree": 0, "too_close_to_tell": 2}, "mean_difference": 0.112, "mean_absolute_difference_as_percent_of_the_mean_size": 4.4, "mean_absolute_difference_in_changes_between_members_as_percent_of_their_mean_size": 12.2}, "r²SCAN-D4 against ωB97M-V": {"on_each_member's_sign": {"agree": 4, "disagree": 0}, "on_each_pair's_order": {"agree": 4, "disagree": 0, "too_close_to_tell": 2}, "mean_difference": 0.075, "mean_absolute_difference_as_percent_of_the_mean_size": 2.9, "mean_absolute_difference_in_changes_between_members_as_percent_of_their_mean_size": 27.0}, "B2GP-PLYP-D3(BJ) against ωB97M-V": {"on_each_member's_sign": {"agree": 4, "disagree": 0}, "on_each_pair's_order": {"agree": 4, "disagree": 0, "too_close_to_tell": 2}, "mean_difference": 0.112, "mean_absolute_difference_as_percent_of_the_mean_size": 4.4, "mean_absolute_difference_in_changes_between_members_as_percent_of_their_mean_size": 17.6}, "CCSD(T) against ωB97M-V": {"on_each_member's_sign": {"agree": 4, "disagree": 0}, "on_each_pair's_order": {"agree": 4, "disagree": 0, "too_close_to_tell": 2}, "mean_difference": -0.02, "mean_absolute_difference_as_percent_of_the_mean_size": 0.8, "mean_absolute_difference_in_changes_between_members_as_percent_of_their_mean_size": 13.5}}}, {"quantity": "the threshold at 0 K of dissociative ionisation, in eV", "methods_and_checks": ["A threshold is the least energy that an electron has to bring for the parts at rest, with no barrier or resonance calculated, and a negative one means that the step gives out energy. Single points in PySCF, in a triple-zeta basis with diffuse functions (quadruple zeta for CCSD(T)), on ωB97X-D3(BJ) structures, with a shared spin–orbit shift and, unless the value is vertical, zero-point energy. A member may never have been made. Each ion has the lowest form that any start reached. Other isomers weren't searched for, and may lie lower. The check that follows covers only the members that are marked as within it. On 16 measured thresholds of dissociative ionisation (of halomethanes, three hydrides and three carbonyls), ωB97M-V is off by a mean of 0.25 eV (2.1%), which passes the limit of 3% that was set beforehand, as do its trends."], "members": [{"member": "e⁻ + SeH(SiMe3) → SeH⁺ + SiMe3 + 2 e⁻ (X = H)", "ωB97M-V": 13.33, "PBE0-D3(BJ)": 13.25, "r²SCAN-D4": 13.23, "B2GP-PLYP-D3(BJ)": 13.23, "CCSD(T)": 13.26}, {"member": "e⁻ + Se(SiMe3)2 → Se(SiMe3)⁺ + SiMe3 + 2 e⁻ (X = SiMe3, trimethylsilyl)", "ωB97M-V": 12.01, "PBE0-D3(BJ)": 11.86, "r²SCAN-D4": 11.79, "B2GP-PLYP-D3(BJ)": 11.97, "CCSD(T)": 12.05}, {"member": "e⁻ + Se(SiMe3)F → SeF⁺ + SiMe3 + 2 e⁻ (X = F)", "ωB97M-V": 13.19, "PBE0-D3(BJ)": 13.07, "r²SCAN-D4": 12.99, "B2GP-PLYP-D3(BJ)": 13.08, "CCSD(T)": 13.12}, {"member": "e⁻ + Se(SiMe3)Cl → SeCl⁺ + SiMe3 + 2 e⁻ (X = Cl)", "ωB97M-V": 12.75, "PBE0-D3(BJ)": 12.58, "r²SCAN-D4": 12.46, "B2GP-PLYP-D3(BJ)": 12.65, "CCSD(T)": 12.72}], "agreement": {"margin": 0.05, "all methods": {"on_each_member's_sign": {"agree": 4, "disagree": 0}, "on_each_pair's_order": {"agree": 6, "disagree": 0}}, "PBE0-D3(BJ) against ωB97M-V": {"on_each_member's_sign": {"agree": 4, "disagree": 0}, "on_each_pair's_order": {"agree": 6, "disagree": 0}, "mean_difference": -0.13, "mean_absolute_difference_as_percent_of_the_mean_size": 1.0, "mean_absolute_difference_in_changes_between_members_as_percent_of_their_mean_size": 6.8}, "r²SCAN-D4 against ωB97M-V": {"on_each_member's_sign": {"agree": 4, "disagree": 0}, "on_each_pair's_order": {"agree": 6, "disagree": 0}, "mean_difference": -0.202, "mean_absolute_difference_as_percent_of_the_mean_size": 1.6, "mean_absolute_difference_in_changes_between_members_as_percent_of_their_mean_size": 13.4}, "B2GP-PLYP-D3(BJ) against ωB97M-V": {"on_each_member's_sign": {"agree": 4, "disagree": 0}, "on_each_pair's_order": {"agree": 6, "disagree": 0}, "mean_difference": -0.0875, "mean_absolute_difference_as_percent_of_the_mean_size": 0.7, "mean_absolute_difference_in_changes_between_members_as_percent_of_their_mean_size": 4.8}, "CCSD(T) against ωB97M-V": {"on_each_member's_sign": {"agree": 4, "disagree": 0}, "on_each_pair's_order": {"agree": 6, "disagree": 0}, "mean_difference": -0.0325, "mean_absolute_difference_as_percent_of_the_mean_size": 0.4, "mean_absolute_difference_in_changes_between_members_as_percent_of_their_mean_size": 8.4}}}, {"quantity": "the threshold at 0 K of dissociative attachment, with the electron on what remains, in eV", "methods_and_checks": ["A threshold is the least energy that an electron has to bring for the parts at rest, with no barrier or resonance calculated, and a negative one means that the step gives out energy. Single points in PySCF, in a triple-zeta basis with diffuse functions (quadruple zeta for CCSD(T)), on ωB97X-D3(BJ) structures, with a shared spin–orbit shift and, unless the value is vertical, zero-point energy. A member may never have been made. Each ion has the lowest form that any start reached. Other isomers weren't searched for, and may lie lower. Thresholds of attachment aren't checked against measurements."], "members": [{"member": "e⁻ + SeH(SiMe3) → SeH⁻ + SiMe3 (X = H)", "ωB97M-V": 1.48, "PBE0-D3(BJ)": 1.39, "r²SCAN-D4": 1.3, "B2GP-PLYP-D3(BJ)": 1.45, "CCSD(T)": 1.39}, {"member": "e⁻ + Se(SiMe3)2 → Se(SiMe3)⁻ + SiMe3 (X = SiMe3, trimethylsilyl)", "ωB97M-V": 1.2, "PBE0-D3(BJ)": 1.13, "r²SCAN-D4": 0.99, "B2GP-PLYP-D3(BJ)": 1.17, "CCSD(T)": 1.08}, {"member": "e⁻ + Se(SiMe3)F → SeF⁻ + SiMe3 (X = F)", "ωB97M-V": 1.19, "PBE0-D3(BJ)": 1.13, "r²SCAN-D4": 1.08, "B2GP-PLYP-D3(BJ)": 1.15, "CCSD(T)": 1.11}, {"member": "e⁻ + Se(SiMe3)Cl → SeCl⁻ + SiMe3 (X = Cl)", "ωB97M-V": 1.02, "PBE0-D3(BJ)": 0.96, "r²SCAN-D4": 0.89, "B2GP-PLYP-D3(BJ)": 1.0, "CCSD(T)": 0.95}], "agreement": {"margin": 0.05, "all methods": {"on_each_member's_sign": {"agree": 4, "disagree": 0}, "on_each_pair's_order": {"agree": 5, "disagree": 0, "too_close_to_tell": 1}}, "PBE0-D3(BJ) against ωB97M-V": {"on_each_member's_sign": {"agree": 4, "disagree": 0}, "on_each_pair's_order": {"agree": 5, "disagree": 0, "too_close_to_tell": 1}, "mean_difference": -0.07, "mean_absolute_difference_as_percent_of_the_mean_size": 5.7, "mean_absolute_difference_in_changes_between_members_as_percent_of_their_mean_size": 7.2}, "r²SCAN-D4 against ωB97M-V": {"on_each_member's_sign": {"agree": 4, "disagree": 0}, "on_each_pair's_order": {"agree": 5, "disagree": 0, "too_close_to_tell": 1}, "mean_difference": -0.157, "mean_absolute_difference_as_percent_of_the_mean_size": 12.9, "mean_absolute_difference_in_changes_between_members_as_percent_of_their_mean_size": 25.2}, "B2GP-PLYP-D3(BJ) against ωB97M-V": {"on_each_member's_sign": {"agree": 4, "disagree": 0}, "on_each_pair's_order": {"agree": 5, "disagree": 0, "too_close_to_tell": 1}, "mean_difference": -0.03, "mean_absolute_difference_as_percent_of_the_mean_size": 2.5, "mean_absolute_difference_in_changes_between_members_as_percent_of_their_mean_size": 4.3}, "CCSD(T) against ωB97M-V": {"on_each_member's_sign": {"agree": 4, "disagree": 0}, "on_each_pair's_order": {"agree": 5, "disagree": 0, "too_close_to_tell": 1}, "mean_difference": -0.09, "mean_absolute_difference_as_percent_of_the_mean_size": 7.4, "mean_absolute_difference_in_changes_between_members_as_percent_of_their_mean_size": 11.5}}}]}